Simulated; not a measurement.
{"formula": "Rb2HfTeO6", "space_group": "Fm-3m", "property": "effective masses", "method": {"name": "r²SCAN without spin–orbit coupling or phonons, as the bare bands' conductivity masses, averaged over each edge's carriers at 300 K", "program": "The DFT code and BoltzTraP2 26.3.1", "known_error": "In our tests against HSE06 with spin–orbit coupling, r²SCAN's mean masses were 8% off for the electrons of 12 semiconductors and 13% off for the holes of nine, which were mostly too light."}, "notes": ["The distance to the next band is the least at one k-point, among the states within 0.1 eV of the edge.", "The remaining notes are on the crystal's structure and ground state.", "The gap in r²SCAN is typically 20 to 30% too narrow, by our tests."], "values": {"electron_mass_mₑ": 0.44, "electron_density_of_states_mass_mₑ": 0.9, "effective_density_of_conduction_states_at_300_K_per_cm3": 2.2e+19, "conduction_bottom_at": "X", "distance_to_the_next_conduction_band_eV": 2.58, "hole_mass_mₑ": 2.1, "hole_density_of_states_mass_mₑ": 7.8, "effective_density_of_valence_states_at_300_K_per_cm3": 5.5e+20, "valence_top_at": "Γ", "distance_to_the_next_valence_band_eV": 0.0}, "structure": {"cell": {"a": 8.106}, "sites": [["Rb", "8c", 0.25, 0.25, 0.25], ["Hf", "4a", 0, 0, 0], ["Te", "4b", 0.5, 0.5, 0.5], ["O", "24e", 0.2597, 0, 0]], "relaxed_in": "r²SCAN", "starting_structure": "a calculated one from the Alexandria database"}, "ground_state": {"method": "r²SCAN", "program": "dft", "energy_above_hull_meV_per_atom": 14, "magnetic_order": "none"}, "notes_on_the_results": {"notes": ["Three bands meet at the valence top, to within 5 meV."]}, "run_times": {"this_property": ["r²SCAN single point with band energies, 3 runs (10 atoms, 4×4×4 k-mesh): from 9 s (bands at 19 k-points) to 19 s (bands at 112 k-points) on 4 vCPUs (Intel Xeon), summing to 41 s.", "r²SCAN single point with band energies, 3 runs (10 atoms, 4×4×4 k-mesh): from 6 s (bands at 182 k-points) to 14 s (bands at 320 k-points) on 16 vCPUs, summing to 29 s.", "BoltzTraP2, band interpolation and Boltzmann transport (10 atoms, 4 bands, 305 irreducible k-points): 11 s on 4 vCPUs (AMD EPYC).", "Together these used 11 vCPU-minutes."]}}